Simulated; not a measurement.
{"formula": "Rb2MnSiS4", "space_group": "Fddd", "property": "relaxed structure and formation energy", "method": {"name": "r²SCAN+rVV10", "program": "dft"}, "notes": ["A learned potential took the relaxation's first steps, and DFT finished it. No distortion of lower symmetry was looked for, except any that an order of spins or orbitals brings, so the crystal may be unstable against one.", "The hull is built from a list of measured and predicted phases of these elements, in the same method. Most of those were relaxed by a learned potential and then loosely by DFT, which in a few left the potential's cell as it was.", "In our tests the cohesive energies of 22 transition metals missed by 0.4 eV per atom on average, and a compound carries its elements' errors in proportion.", "Our list of phases has no other structure of this formula, so none was compared.", "Its gap is called direct or indirect in the zone of the magnetic cell, which is twice as large as the crystal's primitive cell and folds its bands.", "Without a U, the gap in r²SCAN+rVV10 of a compound with moments on an open d shell can be several times too narrow.", "r²SCAN+rVV10 can choose the wrong magnetic order, or give one to a crystal that really has none."], "values": {"formation_energy_eV_per_atom": -1.265, "energy_above_hull_meV_per_atom": 1, "cohesive_energy_eV_per_atom": 4.05, "band_gap_eV": 2.81, "gap_is_direct": false, "least_direct_gap_eV": 2.86, "density_g_per_cm3": 2.88, "volume_Å3_per_atom": 27.53, "magnetic_order": "antiferromagnetic", "kind_of_order_is_decided_in_this_method": true, "net_moment_μB_per_formula_unit": 0.0, "dimensions_of_bonding": 3, "is_polar": false, "nearest_neighbours_Å": {"Si–S": 2.14, "Mn–S": 2.4, "Rb–S": 3.38}, "neighbours": {"Rb": "8 S at 3.38 to 3.78 Å", "Mn": "4 S at 2.40 Å [MnS₄ tetrahedron, angles 92 to 119°]", "Si": "4 S at 2.14 Å [SiS₄ tetrahedron]", "S": "1 Si at 2.14 Å, 1 Mn at 2.40 Å (Si–S–Mn 80°) and 4 Rb at 3.38 to 3.78 Å"}, "shortest_distances_of_other_pairs_Å": {"Mn–Si": 2.93, "Rb–Mn": 3.94, "Rb–Si": 3.94}, "lowest_mixture_of_other_formulas": [{"formula": "Rb2SiS3", "space_group": "C2/m", "share_of_atoms": 0.75, "formation_energy_eV_per_atom": -1.32, "structure_is_from": "the Materials Project"}, {"formula": "MnS", "space_group": "F-43m", "share_of_atoms": 0.25, "formation_energy_eV_per_atom": -1.103, "structure_is_from": "the Materials Project"}], "energy_above_that_mixture_meV_per_atom": 1}, "structure": {"origin_choice": 2, "cell": {"a": 5.865, "b": 13.186, "c": 22.777}, "sites": [["Rb", "16g", 0.125, 0.125, 0.4447], ["Mn", "8a", 0.125, 0.125, 0.125], ["Si", "8b", 0.125, 0.125, 0.625], ["S", "32h", 0.0901, 0.2821, 0.9284]], "relaxed_in": "r²SCAN+rVV10", "before_relaxation": {"source": "a calculated one, made by putting other elements into a structure from the Materials Project or the Crystallography Open Database and relaxing it with the learned potential PET-OMat", "space_group": "Fddd", "origin_choice": 2, "cell": {"a": 5.905, "b": 13.803, "c": 23.188}, "sites": [["Rb", "16g", 0.125, 0.125, 0.4455], ["Mn", "8a", 0.125, 0.125, 0.125], ["Si", "8b", 0.125, 0.125, 0.625], ["S", "32h", 0.0918, 0.2852, 0.9269]]}}, "notes_on_the_results": {"notes": ["Through its 4 S, Mn shares edges with 2 Si. Through its 4 S, Si shares edges with 2 Mn. That count leaves out Rb.", "The formation energy is relative to bcc Rb, antiferromagnetic δ-Mn (lower in r²SCAN+rVV10 than its usual form), diamond Si and orthorhombic S₈.", "The MnS in the mixture lies 13 meV per atom below its usual form, which is in space group Fm-3m (COD 9008675)."], "on_the_method": {"known_error": "On compounds with a large volume per atom in our tests, it missed measured formation enthalpies by 0.06 eV per atom and volumes by 1.7% on average. Its competing phases and elements may have used any of our builds. Put on one zero, their energies agreed within 0.13 meV per atom in nine of ten, but about one magnetic run in fifty ended in another state."}}, "run_times": {"relaxation_and_ground_state": ["The learned potential PET-OMat, first guess at the structure, which DFT may not use (16 atoms): 11 s on 4 vCPUs (AMD EPYC).", "r²SCAN+rVV10 single point, 4 runs (16 atoms, spin-polarised): from 17 s to 22 s (both of those: 20 k-points, light settings) on 4 vCPUs (Intel Xeon), summing to 81 s.", "r²SCAN+rVV10 single point, 6 runs (spin-polarised): from 6 s (32 atoms, 16 k-points, light settings) to 75 s (32 atoms, 60 k-points) on 16 vCPUs, summing to 2.2 min.", "r²SCAN+rVV10 relaxation (16 atoms, 20 k-points, spin-polarised, 6 steps): 9 s on 16 vCPUs (AMD EPYC).", "r²SCAN+rVV10 single point with band energies, 3 runs (32 atoms, 60 k-points, spin-polarised): from 33 s (bands at 15 k-points) to 3.3 min (bands at 52 k-points) on 16 vCPUs, summing to 5.5 min.", "Together these used 2.2 vCPU-hours."]}}